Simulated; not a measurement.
{"formula": "Ba2CaGa2As4", "space_group": "C2/m", "property": "spin–orbit splittings at the band edges", "method": {"name": "r²SCAN with spin–orbit coupling", "program": "dft", "known_error": "In our tests on 11 semiconductors with no atom heavier than tellurium, r²SCAN's split-off energies were typically 5% under the measured ones (in Carrier and Wei, arXiv:cond-mat/0403409), while its gaps are usually too narrow, and its spin splittings have had only one test against measurement (Sakano et al., arXiv:1205.3005)."}, "notes": ["The bands, and so the gap, were made self-consistent with spin–orbit coupling, with no atom moved.", "The crystal has an inversion, which with time reversal keeps every level twofold, so no band's spins are split.", "Coordinates of k are in the reciprocal axes of the conventional cell."], "caution": "The crystal's structure or ground state is in some doubt; see the notes after the results.", "values": {"r²SCAN_gap_without_the_coupling_eV": 0.22, "r²SCAN_gap_with_the_coupling_eV": 0.21, "valence_top_at": "near k = (0.98, 0.1, 0)", "conduction_bottom_at": "zone-boundary point k = (1, 0, −0.5)", "valence_spin_splitting_meV": 0, "valence_spin_splitting_coefficient_α_eV_Å": 0, "conduction_spin_splitting_meV": 0, "conduction_spin_splitting_coefficient_α_eV_Å": 0}, "structure": {"cell": {"a": 15.885, "b": 4.15, "c": 7.72, "beta": 109.42}, "sites": [["Ba", "4i", 0.1259, 0, 0.5521], ["Ca", "2a", 0, 0, 0], ["Ga", "4i", 0.3338, 0, 0.023], ["As", "4i", 0.2106, 0, 0.1816], ["As", "4i", 0.4784, 0, 0.255]], "relaxed_in": "r²SCAN+rVV10", "starting_structure": "a calculated one from the Alexandria database"}, "ground_state": {"method": "r²SCAN+rVV10", "program": "dft", "energy_above_hull_meV_per_atom": 6, "magnetic_order": "none"}, "notes_on_the_results": {"notes": ["Without the coupling, neither edge is a threefold level that lies clear of the other bands, so no split-off energy is given.", "The remaining notes are on the crystal's structure and ground state.", "In r²SCAN+rVV10, a gap as narrow as this crystal's is often half the real one, or less."]}, "run_times": {"this_property": ["r²SCAN single point, 2 runs (9 atoms): 9 s (48 k-points) and 14 s (160 k-points) on 4 vCPUs (AMD EPYC).", "r²SCAN single point with band energies (9 atoms, 96 k-points, bands at 178 k-points): 12 s on 16 vCPUs (AMD EPYC).", "r²SCAN single point with band energies, 2 runs (9 atoms, 96 k-points): 16 s (bands at 15 k-points) and 18 s (bands at 41 k-points) on 4 vCPUs (AMD EPYC).", "r²SCAN+SOC single point with band energies (9 atoms, 80 k-points, with a search for the band edges over many further k-points): 19 s on 16 vCPUs (AMD EPYC).", "Together these used 12 vCPU-minutes."]}}